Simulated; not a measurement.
{"formula": "Mn3CrS6", "space_group": "R-3", "property": "surface energy and work function", "of": {"face": "(0 0 0 1)", "termination": "half a plane of Mn, with Mn at 0.18 Å and 3 S at 1.36 Å beneath it as cut"}, "method": {"name": "r²SCAN on a slab", "program": "dft"}, "notes": ["The cut leaves half of one plane on each side, and a face that ends in a whole plane can have very different values.", "The cut breaks 28.1 Mn–S (2.46 to 2.47 Å) and 6.2 Mn–Cr (3.03 Å) bonds per nm², for the two new faces together.", "The slab is bare and stoichiometric. A learned potential (PET-OMat) chose its cut and starting positions, from which r²SCAN relaxed it.", "The remaining notes are on the crystal's structure and ground state.", "Without a U, r²SCAN can turn an insulating sulfide or selenide with moments into a metal, as r²SCAN did GaV₄S₈ in our tests, though most such metals had no gap in HSE06 either.", "r²SCAN can give a metal moments that are too large, or that the real one lacks, and can choose the wrong order."], "caution": "Some of these results are doubtful; see the notes after them.", "values": {"surface_energy_J_per_m2": null, "work_function_eV": null}, "structure": {"cell": {"a": 6.081, "c": 17.095}, "sites": [["Mn", "3a", 0, 0, 0], ["Mn", "6c", 0, 0, 0.323], ["Cr", "3b", 0, 0, 0.5], ["S", "18f", 0.0031, 0.3176, 0.5873]], "relaxed_in": "r²SCAN", "starting_structure": "a calculated one from the Alexandria database", "slab": {"atoms": 40, "thickness_A": 11.4, "surface_cell": {"a": 6.08, "b": 10.53, "gamma": 90.0}}}, "ground_state": {"method": "r²SCAN", "program": "dft", "energy_above_hull_meV_per_atom": 72, "magnetic_order": "ferromagnetic"}, "notes_on_the_results": {"notes": ["The slab, or the cell that it's set against, may not have kept the crystal's state of spins and orbitals. So its figures are unreliable, and none is given as a value.", "The remaining notes are on the crystal's structure and ground state.", "The Mn ions lie on a symmetry axis and, by a rough count from the net moment, may have their d level partly filled, and no run started from a Jahn–Teller distortion that alternates from ion to ion. So r²SCAN could have missed a gap that needs such a distortion, or an order of the orbitals or charges."], "on_the_method": {"known_error": "None applies, since it gives no value."}}, "run_times": {"this_property": ["The learned potential PET-OMat, first guess at the structure, which DFT may not use (10 atoms): 11 s on 4 vCPUs (AMD EPYC).", "The learned potential PET-OMat, screening and relaxations of candidate slabs, 3 runs (at most 96 atoms): from 36 s (1 face) to 3.9 min (14 faces) on 16 vCPUs, summing to 6.0 min.", "r²SCAN relaxation in a fixed cell, 5 runs (spin-polarised, cell with vacuum): from 29 s (20 atoms, 36 k-points, 6 steps) to 3.0 min (60 atoms, 18 k-points, 6 steps) on 16 vCPUs (AMD EPYC), summing to 9.9 min.", "r²SCAN single point, 9 runs (spin-polarised): from 21 s (20 atoms, 81 k-points, cell with vacuum) to 3.5 min (60 atoms, 36 k-points, cell with vacuum) on 16 vCPUs (AMD EPYC), summing to 16 min.", "Together these used 8.4 vCPU-hours.", "These runs were for 5 cuts of its faces together."]}}